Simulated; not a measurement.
{"formula": "Fe(H2PO4)2·2H2O", "space_group": "P2_1/c", "property": "electric field gradients and quadrupole couplings", "method": {"name": "r²SCAN+U+rVV10 (U = 2.5 eV on Fe)", "program": "dft", "known_error": "In our tests on 74 crystals, none a known magnet or with a U, 83 quadrupole couplings lay typically 10% from the measured ones, but small ones can be far off, and in four salts with nearly degenerate d orbitals Fe's Mössbauer splittings were mostly 1.6 to 3 times too large."}, "notes": ["The gradients are for atoms at rest. Vzz is the tensor's principal value of largest size. A coupling is the size of eQVzz/h, for the isotope's tabulated quadrupole moment Q (Stone, IAEA, INDC(NDS)-0833, 2021). A site's number counts its element's sites in the structure's order.", "The gradients are those of the magnetic state, whose order, uneven filling of the orbitals or slight distortion can give a site a gradient or an asymmetry that the structure's symmetry forbids. Where it makes a site's atoms differ, the largest is given. An NQR line leaves out the hyperfine field of that order, which would split it.", "Our tests had no ²H. Where water or a CH₃, NH₃ or NH₄ group turns, a measured coupling is an average, and can be far smaller.", "The remaining notes are on the crystal's structure and ground state.", "In our tests on oxides, the gap in r²SCAN with a U missed measured ones by 0.5 eV on average, and was about as often too wide as too narrow.", "r²SCAN+U+rVV10 can choose the wrong magnetic order, or give one to a crystal that really has none."], "caution": "Some of these results are doubtful; see the notes after them.", "structure": {"cell": {"a": 5.267, "b": 9.972, "c": 8.634, "beta": 124.17}, "sites": [["Fe", "2a", 0, 0, 0], ["H", "4e", 0.1207, 0.2226, 0.5043], ["H", "4e", 0.3978, 0.5757, 0.3321], ["H", "4e", 0.4067, 0.047, 0.7247], ["H", "4e", 0.4529, 0.61, 0.0988], ["P", "4e", 0.0938, 0.7157, 0.8419], ["O", "4e", 0.0248, 0.17, 0.8544], ["O", "4e", 0.1338, 0.6333, 0.369], ["O", "4e", 0.1386, 0.1675, 0.6092], ["O", "4e", 0.4063, 0.6422, 0.9761], ["O", "4e", 0.4799, 0.0357, 0.2114]], "relaxed_in": "r²SCAN+U+rVV10 (U = 2.5 eV on Fe)", "starting_structure": "a calculated one from the Materials Project"}, "values": {"sites": {"Fe": {"Vzz_1e21_V_per_m2": 19.4, "asymmetry": 0.14}, "H1": {"Vzz_1e21_V_per_m2": 2.25, "asymmetry": 0.12, "isotope": "2H", "quadrupole_coupling_size_MHz": 0.156, "highest_NQR_line_MHz": 0.121}, "H2": {"Vzz_1e21_V_per_m2": 2.94, "asymmetry": 0.11, "isotope": "2H", "quadrupole_coupling_size_MHz": 0.203, "highest_NQR_line_MHz": 0.158}, "H3": {"Vzz_1e21_V_per_m2": 3.2, "asymmetry": 0.1, "isotope": "2H", "quadrupole_coupling_size_MHz": 0.221, "highest_NQR_line_MHz": 0.171}, "H4": {"Vzz_1e21_V_per_m2": 2.83, "asymmetry": 0.1, "isotope": "2H", "quadrupole_coupling_size_MHz": 0.196, "highest_NQR_line_MHz": 0.152}, "P": {"Vzz_1e21_V_per_m2": 3.19, "asymmetry": 0.93}, "O1": {"Vzz_1e21_V_per_m2": 8.88, "asymmetry": 0.29, "Vzz_axis": "towards a neighbouring P", "isotope": "17O", "quadrupole_coupling_size_MHz": 5.5, "highest_NQR_line_MHz": 1.62}, "O2": {"Vzz_1e21_V_per_m2": 8.67, "asymmetry": 0.48, "Vzz_axis": "towards a neighbouring P", "isotope": "17O", "quadrupole_coupling_size_MHz": 5.37, "highest_NQR_line_MHz": 1.55}, "O3": {"Vzz_1e21_V_per_m2": 10.6, "asymmetry": 0.96, "Vzz_axis": "at 38° to the line to its nearest atom, an H", "isotope": "17O", "quadrupole_coupling_size_MHz": 6.57, "highest_NQR_line_MHz": 1.75}, "O4": {"Vzz_1e21_V_per_m2": 12.3, "asymmetry": 0.74, "Vzz_axis": "at 31° to the line to its nearest atom, an H", "isotope": "17O", "quadrupole_coupling_size_MHz": 7.62, "highest_NQR_line_MHz": 2.1}, "O5": {"Vzz_1e21_V_per_m2": -10.6, "asymmetry": 0.85, "Vzz_axis": "at 88° to the line to its nearest atom, an H", "isotope": "17O", "quadrupole_coupling_size_MHz": 6.55, "highest_NQR_line_MHz": 1.78}}}, "ground_state": {"method": "r²SCAN+U+rVV10", "program": "dft", "energy_above_hull_meV_per_atom": 0, "magnetic_order": "antiferromagnetic"}, "notes_on_the_results": {"notes": ["By Löwdin's projections, O3's p orbital along the axis of Vzz holds 1.49 electrons, and the two across it 1.79 each on average; O4's p orbital along the axis of Vzz holds 1.46 electrons, and the two across it 1.81 each on average; O5's p orbital along the axis of Vzz holds 1.88 electrons, and the two across it 1.60 each on average. These counts move charge from anions to cations, so they compare only between sites with like neighbours, and to about 0.03 electron. In our tests such counts followed large changes of a gradient, but not always those of about 10%.", "Where the asymmetry is near 1, Vzz's sign and axis say little.", "The remaining notes are on the crystal's structure and ground state.", "The electrons with a U may settle in several states, and this is the lowest that a search found in this cell."]}, "run_times": {"this_property": ["r²SCAN+U+rVV10 single point with electric field gradients (42 atoms, 108 k-points, spin-polarised): 46 s on 16 vCPUs (AMD EPYC).", "r²SCAN+U+rVV10 single point (42 atoms, 108 k-points, spin-polarised): 94 s on 16 vCPUs (AMD EPYC).", "Together these used 37 vCPU-minutes."]}}